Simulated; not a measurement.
{"series": "XPS lines: Br on the dangling bonds in a stack of SiO₂ on Si₃N₄", "what_changes": "the site. The atom with the hole differs too, as each member says", "about": "These values are gathered from the members' own records, and the series may have further members that aren't given here. A pair of members is compared in the methods that have both. The methods disagree on it if two put it in opposite orders, each by more than any stated margin, and it's otherwise too close to tell if one is within that margin. Signs are counted likewise. A percentage is null where the mean size is within the margin. Agreement between methods doesn't show that they're right.", "quantities": [{"quantity": "the added atom's Br 3d₅/₂ binding energy from the valence edge of amorphous Si₃N₄, in eV, with the defect in charge 0", "methods_and_checks": ["XPS binding energies by ΔSCF in VASP 6.6.1, with plane waves to 420 eV and PAW potentials, in the screened hybrid HSE06, the meta-GGA r²SCAN and the GGA PBEsol, each self-consistent. A binding energy is the total energy with one core electron taken from one atom, less the ground state's, with the atoms held. The valence electrons relax about the hole. The hole is spherical and has no spin, and the other core electrons are frozen, so there are no multiplets, spin–orbit splittings, satellites or widths. The structures were relaxed beforehand in our DFT code's HSE06. The runs have the one k-point (¼, ¼, ¼). The electron leaves the cell, and the hole's periodic images are removed by this study's own solution of Komsa and Pasquarello's model, with the layers' calculated optical permittivities. That leaves a lone hole at its nearest interface, with the thick layer on each side going on for ever, and with any layer of under 8.5 Å between them as it is. No layer has free carriers. The defect has the lowest form that a search found near its site, from starts that were built by rule or proposed by learned potentials. It's named as it was built, and its bonds show what it became. Only a few of the added and near atoms have a hole. Most near ones were picked for a bond to an added atom or for the largest change of their potential in our DFT code, so they aren't typical. Each charge has the spin that a search for lower electronic states found in our DFT code, and keeps it with the hole. Of the charges that stayed at the defect, those given are up to three that HSE06 has lowest as the Fermi level crosses the gap of amorphous Si₃N₄, with the one at its top, and the neutral one of a bare O vacancy. None under −4 was tried, and those over +4 only for some impurities and added protons. The defect's own images are removed by that model too, with static permittivities, and its cell is lined up with the clean stack at the far atoms. Each binding energy is calculated as a difference from the same line in a gas, and put on an absolute scale by the measured Br 3d₅/₂ at 77.19 eV in HBr (as given in Jolly and Perry, Lawrence Berkeley Laboratory report LBL-2565, 1974, on an old scale that is probably about 0.2 eV low). A shift uses no measured value. The valence edge of amorphous Si₃N₄ is its bulk's, at the layer's middle in the clean stack, in each functional's own bands, and a crystal's includes spin–orbit coupling. Its distance from this cell's last filled level is our DFT code's, with r²SCAN's for PBEsol. A measurement from the Fermi level is higher by that level's height over the edge. Against measurements, this study's HSE06 values (r²SCAN's at metals) were off on average by 0.32 eV (28.4%) in 55 shifts of atoms at interfaces or defects (with the right sign in 50 of the 51 of 0.3 eV or more), 0.33 eV (12.1%) in 16 shifts between layers (with the right sign in 16 of the 16 of 0.3 eV or more) and 0.42 eV (42% of a typical shift of 1 eV) in 38 lines counted from another element's or from a metal's Fermi level. Our marks are 25% with nine right signs in ten for each of the first two groups, and 0.5 eV for the third. By those, the first misses. Without GeO₂'s values, whose miss led us to change Ge's PAW file, the first group was 0.29 eV (26.6%) off, and the first misses. 49 more measured values have no calculated one. A measured peak's assignment to a bonding is itself often inferred, and some were measured on another shell, as Ga's and Ge's 3d. As a test of the frozen core, HSE06's shifts between gas molecules were set against all-electron ΔSCF in PySCF: Br 3d wasn't tested. Each value is one atom's, in one small model, and atoms of one bonding differ by a few tenths of an eV in a glass. The core is frozen but for the hole."], "members": [{"member": "a dangling bond on Si, backed by three N, with Br (built at H95), 2.6 Å into the amorphous Si₃N₄ from interface 1: Br265, added, with bonds to one Si", "HSE06": 68.27, "r²SCAN": 68.89, "PBEsol": 69.1}, {"member": "a dangling bond on Si, backed by two N and one O, with Br (built at H93), 0.2 Å into the amorphous SiO₂ from interface 2: Br265, added, with bonds to one Si", "HSE06": 67.83, "r²SCAN": 68.47, "PBEsol": 68.7}], "agreement": {"margin": 0.1, "all methods": {"on_each_member's_sign": {"agree": 2, "disagree": 0}, "on_each_pair's_order": {"agree": 1, "disagree": 0}}, "r²SCAN against HSE06": {"on_each_member's_sign": {"agree": 2, "disagree": 0}, "on_each_pair's_order": {"agree": 1, "disagree": 0}, "mean_difference": 0.63, "mean_absolute_difference_as_percent_of_the_mean_size": 0.9, "mean_absolute_difference_in_changes_between_members_as_percent_of_their_mean_size": 4.5}, "PBEsol against HSE06": {"on_each_member's_sign": {"agree": 2, "disagree": 0}, "on_each_pair's_order": {"agree": 1, "disagree": 0}, "mean_difference": 0.85, "mean_absolute_difference_as_percent_of_the_mean_size": 1.2, "mean_absolute_difference_in_changes_between_members_as_percent_of_their_mean_size": 9.1}}}, {"quantity": "the change that the defect makes in an atom's Si 2p binding energy, in eV, with the defect in charge 0", "methods_and_checks": ["XPS binding energies by ΔSCF in VASP 6.6.1, with plane waves to 420 eV and PAW potentials, in the screened hybrid HSE06, the meta-GGA r²SCAN and the GGA PBEsol, each self-consistent. A binding energy is the total energy with one core electron taken from one atom, less the ground state's, with the atoms held. The valence electrons relax about the hole. The hole is spherical and has no spin, and the other core electrons are frozen, so there are no multiplets, spin–orbit splittings, satellites or widths. The structures were relaxed beforehand in our DFT code's HSE06. The runs have the one k-point (¼, ¼, ¼). The electron leaves the cell, and the hole's periodic images are removed by this study's own solution of Komsa and Pasquarello's model, with the layers' calculated optical permittivities. That leaves a lone hole at its nearest interface, with the thick layer on each side going on for ever, and with any layer of under 8.5 Å between them as it is. No layer has free carriers. The defect has the lowest form that a search found near its site, from starts that were built by rule or proposed by learned potentials. It's named as it was built, and its bonds show what it became. Only a few of the added and near atoms have a hole. Most near ones were picked for a bond to an added atom or for the largest change of their potential in our DFT code, so they aren't typical. Each charge has the spin that a search for lower electronic states found in our DFT code, and keeps it with the hole. Of the charges that stayed at the defect, those given are up to three that HSE06 has lowest as the Fermi level crosses the gap of amorphous Si₃N₄, with the one at its top, and the neutral one of a bare O vacancy. None under −4 was tried, and those over +4 only for some impurities and added protons. The defect's own images are removed by that model too, with static permittivities, and its cell is lined up with the clean stack at the far atoms. Each binding energy is calculated as a difference from the same line in a gas, and put on an absolute scale by the measured Si 2p at 107.3 eV in SiH₄ (as given in Ozaki, arXiv:1607.05544, 2016). A shift uses no measured value. The valence edge of amorphous Si₃N₄ is its bulk's, at the layer's middle in the clean stack, in each functional's own bands, and a crystal's includes spin–orbit coupling. Its distance from this cell's last filled level is our DFT code's, with r²SCAN's for PBEsol. A measurement from the Fermi level is higher by that level's height over the edge. Against measurements, this study's HSE06 values (r²SCAN's at metals) were off on average by 0.32 eV (28.4%) in 55 shifts of atoms at interfaces or defects (with the right sign in 50 of the 51 of 0.3 eV or more), 0.33 eV (12.1%) in 16 shifts between layers (with the right sign in 16 of the 16 of 0.3 eV or more) and 0.42 eV (42% of a typical shift of 1 eV) in 38 lines counted from another element's or from a metal's Fermi level. Our marks are 25% with nine right signs in ten for each of the first two groups, and 0.5 eV for the third. By those, the first misses. Without GeO₂'s values, whose miss led us to change Ge's PAW file, the first group was 0.29 eV (26.6%) off, and the first misses. 49 more measured values have no calculated one. A measured peak's assignment to a bonding is itself often inferred, and some were measured on another shell, as Ga's and Ge's 3d. Of the shifts in the first two groups, Si's 36 were 0.20 eV (10.8%) off. As a test of the frozen core, HSE06's shifts between gas molecules were set against all-electron ΔSCF in PySCF: Si 2p was, on average over 5 shifts, 0.26 eV (12%) too large. Each value is one atom's, in one small model, and atoms of one bonding differ by a few tenths of an eV in a glass. The core is frozen but for the hole."], "members": [{"member": "a dangling bond on Si, backed by three N, with Br (built at H95), 2.6 Å into the amorphous Si₃N₄ from interface 1: Si94, bonded to the added Br, with bonds to three N and one Br", "HSE06": 0.63, "r²SCAN": 0.62, "PBEsol": 0.57}, {"member": "a dangling bond on Si, backed by two N and one O, with Br (built at H93), 0.2 Å into the amorphous SiO₂ from interface 2: Si92, bonded to the added Br, with bonds to two N, one Br and one O", "HSE06": 0.61, "r²SCAN": 0.59, "PBEsol": 0.55}], "agreement": {"margin": 0.1, "all methods": {"on_each_member's_sign": {"agree": 2, "disagree": 0}, "on_each_pair's_order": {"agree": 0, "disagree": 0, "too_close_to_tell": 1}}, "r²SCAN against HSE06": {"on_each_member's_sign": {"agree": 2, "disagree": 0}, "on_each_pair's_order": {"agree": 0, "disagree": 0, "too_close_to_tell": 1}, "mean_difference": -0.015, "mean_absolute_difference_as_percent_of_the_mean_size": 2.4, "mean_absolute_difference_in_changes_between_members_as_percent_of_their_mean_size": null}, "PBEsol against HSE06": {"on_each_member's_sign": {"agree": 2, "disagree": 0}, "on_each_pair's_order": {"agree": 0, "disagree": 0, "too_close_to_tell": 1}, "mean_difference": -0.06, "mean_absolute_difference_as_percent_of_the_mean_size": 9.7, "mean_absolute_difference_in_changes_between_members_as_percent_of_their_mean_size": null}}}]}